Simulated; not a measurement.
{"series": "A metal's adatom takes a ligand from the terrace and desorbs (the metal and its face: Nb on Nb(110); the element that it takes: Br; its other ligands, which are O atoms: 0; the atoms of that element on the cell's terrace: 4)", "what_changes": "the atoms of that element that it already has", "about": "These values are gathered from the members' own records, and the series may have further members that aren't given here. A pair of members is compared in the methods that have both. The methods disagree on it if two put it in opposite orders, each by more than any stated margin, and it's otherwise too close to tell if one is within that margin. Signs are counted likewise. A percentage is null where the mean size is within the margin. Agreement between methods doesn't show that they're right.", "quantities": [{"quantity": "the barrier to the ligand's uptake, from the lowest earlier minimum, in eV", "methods_and_checks": ["Plane-wave PAW DFT on slabs in the DFT code, with no zero-point terms. A learned potential proposed the structures, r²SCAN+rVV10 converged them, and any other method is a single point on those. This sort of step hasn't been checked against measurements. In a related check of 14 measured bonds of H, O, Cl and I atoms to metals, r²SCAN+rVV10 overbound by a mean 12% (28% in the four with a halogen), where RPBE erred by 5%. RPBE has no dispersion term, so can put a state that dispersion binds, as it does a large adsorbed molecule, far too high. The methods' agreement is therefore also counted without it. Each member's path starts from just one arrangement. So a difference of several tenths of an eV, or as much as a barrier itself, may only reflect the side from which the ligand comes, or a missed path."], "members": [{"member": "1", "note": "Its own record lists a doubt. It counts from a form of the surface 0.16 eV below the prepared one. One of its adsorbed product's ligands still sits in a hollow of the terrace.", "r²SCAN+rVV10": 0.26, "rev-vdW-DF2": 0.22, "RPBE": 0.18}, {"member": "2", "note": "Its own record lists a doubt. It counts from a form of the surface 0.11 eV below the prepared one. One of its adsorbed product's ligands still sits in a hollow of the terrace.", "r²SCAN+rVV10": 0.44, "rev-vdW-DF2": 0.37, "RPBE": 0.35}, {"member": "3", "note": "Another ligand's bond also changes on the way, so the path isn't that of this uptake alone. One of its adsorbed product's ligands still sits in a hollow of the terrace."}, {"member": "4", "note": "No path was found. One of its adsorbed product's ligands still sits in a hollow of the terrace."}], "agreement": {"margin": 0.03, "all methods but RPBE": {"on_each_member's_sign": {"agree": 2, "disagree": 0}, "on_each_pair's_order": {"agree": 1, "disagree": 0}}, "all methods": {"on_each_member's_sign": {"agree": 2, "disagree": 0}, "on_each_pair's_order": {"agree": 1, "disagree": 0}}, "rev-vdW-DF2 against r²SCAN+rVV10": {"on_each_member's_sign": {"agree": 2, "disagree": 0}, "on_each_pair's_order": {"agree": 1, "disagree": 0}, "mean_difference": -0.055, "mean_absolute_difference_as_percent_of_the_mean_size": 15.7, "mean_absolute_difference_in_changes_between_members_as_percent_of_their_mean_size": 16.7}, "RPBE against r²SCAN+rVV10": {"on_each_member's_sign": {"agree": 2, "disagree": 0}, "on_each_pair's_order": {"agree": 1, "disagree": 0}, "mean_difference": -0.085, "mean_absolute_difference_as_percent_of_the_mean_size": 24.3, "mean_absolute_difference_in_changes_between_members_as_percent_of_their_mean_size": 5.6}}}, {"quantity": "the reaction energy of the ligand's uptake, to the lowest adsorbed product found, in eV", "methods_and_checks": ["Plane-wave PAW DFT on slabs in the DFT code, with no zero-point terms. A learned potential proposed the structures, r²SCAN+rVV10 converged them, and any other method is a single point on those. This sort of step hasn't been checked against measurements. In a related check of 14 measured bonds of H, O, Cl and I atoms to metals, r²SCAN+rVV10 overbound by a mean 12% (28% in the four with a halogen), where RPBE erred by 5%. RPBE has no dispersion term, so can put a state that dispersion binds, as it does a large adsorbed molecule, far too high. The methods' agreement is therefore also counted without it."], "members": [{"member": "1", "note": "Its own record lists a doubt. It counts from a form of the surface 0.16 eV below the prepared one. One of its adsorbed product's ligands still sits in a hollow of the terrace.", "r²SCAN+rVV10": -0.03, "rev-vdW-DF2": -0.03, "RPBE": -0.04}, {"member": "2", "note": "Its own record lists a doubt. It counts from a form of the surface 0.11 eV below the prepared one. One of its adsorbed product's ligands still sits in a hollow of the terrace.", "r²SCAN+rVV10": 0.29, "rev-vdW-DF2": 0.23}, {"member": "3", "note": "Its own record lists a doubt. One of its adsorbed product's ligands still sits in a hollow of the terrace.", "r²SCAN+rVV10": 0.12, "rev-vdW-DF2": 0.09, "RPBE": 0.08}, {"member": "4", "note": "Its own record lists a doubt. One of its adsorbed product's ligands still sits in a hollow of the terrace.", "r²SCAN+rVV10": 0.85, "rev-vdW-DF2": 0.7, "RPBE": 0.35}]}, {"quantity": "the desorption energy of the lowest adsorbed product found, in eV", "methods_and_checks": ["Plane-wave PAW DFT on slabs in the DFT code, with no zero-point terms. A learned potential proposed the structures, r²SCAN+rVV10 converged them, and any other method is a single point on those. This sort of step hasn't been checked against measurements. In a related check of 14 measured bonds of H, O, Cl and I atoms to metals, r²SCAN+rVV10 overbound by a mean 12% (28% in the four with a halogen), where RPBE erred by 5%. RPBE has no dispersion term, so can put a state that dispersion binds, as it does a large adsorbed molecule, far too high. The methods' agreement is therefore also counted without it."], "members": [{"member": "1", "note": "Its own record lists a doubt. One of its adsorbed product's ligands still sits in a hollow of the terrace.", "r²SCAN+rVV10": 5.58, "rev-vdW-DF2": 5.57, "RPBE": 3.87}, {"member": "2", "note": "Its own record lists a doubt. One of its adsorbed product's ligands still sits in a hollow of the terrace.", "r²SCAN+rVV10": 5.75, "rev-vdW-DF2": 5.45, "RPBE": 3.33}, {"member": "3", "note": "Its own record lists a doubt. One of its adsorbed product's ligands still sits in a hollow of the terrace.", "r²SCAN+rVV10": 6.27, "rev-vdW-DF2": 5.66, "RPBE": 3.22}, {"member": "4", "note": "Its own record lists a doubt. One of its adsorbed product's ligands still sits in a hollow of the terrace.", "r²SCAN+rVV10": 7.1, "rev-vdW-DF2": 6.25, "RPBE": 3.89}], "agreement": {"margin": 0.03, "all methods but RPBE": {"on_each_member's_sign": {"agree": 4, "disagree": 0}, "on_each_pair's_order": {"agree": 5, "disagree": 1}}, "all methods": {"on_each_member's_sign": {"agree": 4, "disagree": 0}, "on_each_pair's_order": {"agree": 2, "disagree": 3, "too_close_to_tell": 1}}, "rev-vdW-DF2 against r²SCAN+rVV10": {"on_each_member's_sign": {"agree": 4, "disagree": 0}, "on_each_pair's_order": {"agree": 5, "disagree": 1}, "mean_difference": -0.442, "mean_absolute_difference_as_percent_of_the_mean_size": 7.2, "mean_absolute_difference_in_changes_between_members_as_percent_of_their_mean_size": 55.7}, "RPBE against r²SCAN+rVV10": {"on_each_member's_sign": {"agree": 4, "disagree": 0}, "on_each_pair's_order": {"agree": 2, "disagree": 3, "too_close_to_tell": 1}, "mean_difference": -2.6, "mean_absolute_difference_as_percent_of_the_mean_size": 42.1, "mean_absolute_difference_in_changes_between_members_as_percent_of_their_mean_size": 101.0}}}, {"quantity": "the reaction energy, to the product in the gas, in eV", "methods_and_checks": ["Plane-wave PAW DFT on slabs in the DFT code, with no zero-point terms. A learned potential proposed the structures, r²SCAN+rVV10 converged them, and any other method is a single point on those. This sort of step hasn't been checked against measurements. In a related check of 14 measured bonds of H, O, Cl and I atoms to metals, r²SCAN+rVV10 overbound by a mean 12% (28% in the four with a halogen), where RPBE erred by 5%. RPBE has no dispersion term, so can put a state that dispersion binds, as it does a large adsorbed molecule, far too high. The methods' agreement is therefore also counted without it."], "members": [{"member": "1", "note": "Its own record lists a doubt. It counts from a form of the surface 0.16 eV below the prepared one. One of its adsorbed product's ligands still sits in a hollow of the terrace.", "r²SCAN+rVV10": 5.55, "rev-vdW-DF2": 5.53, "RPBE": 3.82}, {"member": "2", "note": "Its own record lists a doubt. It counts from a form of the surface 0.11 eV below the prepared one. One of its adsorbed product's ligands still sits in a hollow of the terrace.", "r²SCAN+rVV10": 6.04, "rev-vdW-DF2": 5.69, "RPBE": 3.61}, {"member": "3", "note": "Its own record lists a doubt. One of its adsorbed product's ligands still sits in a hollow of the terrace.", "r²SCAN+rVV10": 6.38, "rev-vdW-DF2": 5.75, "RPBE": 3.3}, {"member": "4", "note": "Its own record lists a doubt. One of its adsorbed product's ligands still sits in a hollow of the terrace.", "r²SCAN+rVV10": 7.95, "rev-vdW-DF2": 6.95, "RPBE": 4.24}], "agreement": {"margin": 0.03, "all methods but RPBE": {"on_each_member's_sign": {"agree": 4, "disagree": 0}, "on_each_pair's_order": {"agree": 6, "disagree": 0}}, "all methods": {"on_each_member's_sign": {"agree": 4, "disagree": 0}, "on_each_pair's_order": {"agree": 3, "disagree": 3}}, "rev-vdW-DF2 against r²SCAN+rVV10": {"on_each_member's_sign": {"agree": 4, "disagree": 0}, "on_each_pair's_order": {"agree": 6, "disagree": 0}, "mean_difference": -0.5, "mean_absolute_difference_as_percent_of_the_mean_size": 7.7, "mean_absolute_difference_in_changes_between_members_as_percent_of_their_mean_size": 42.7}, "RPBE against r²SCAN+rVV10": {"on_each_member's_sign": {"agree": 4, "disagree": 0}, "on_each_pair's_order": {"agree": 3, "disagree": 3}, "mean_difference": -2.74, "mean_absolute_difference_as_percent_of_the_mean_size": 42.2, "mean_absolute_difference_in_changes_between_members_as_percent_of_their_mean_size": 87.4}}}]}